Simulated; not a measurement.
{"formula": "KFeO2", "space_group": "Pbca", "property": "relaxed structure and ground state", "method": {"name": "PBE+D3", "program": "dft", "in_general": "The crystal is relaxed with density functional theory in a plane-wave PAW code, using PBE+D3, with spin. That is PBE, a GGA functional, with the D3(BJ) correction for dispersion forces. DFT starts from a learned potential's guess (PET-MAD or PET-OMat) where that lies near the starting structure, and from the starting structure too where the guess goes far. A few collinear magnetic orders are tried wherever a moment survives, and the relaxation keeps the starting symmetry unless such an order lowers it. All this is at 0 K, for perfectly ordered crystals, without zero-point energy, spin–orbit coupling or a Hubbard U."}, "values": {"volume_Å3_per_atom": 15.42, "density_g_per_cm3": 3.42, "formation_energy_eV_per_atom": -1.573, "band_gap_eV": 1.69, "least_direct_gap_eV": 1.69, "magnetic_order": "antiferromagnetic", "net_spin_moment_μB_per_formula_unit": 0.0, "largest_atomic_spin_moment_μB": 3.18}, "structure": {"cell": {"a": 5.554, "b": 11.166, "c": 15.916}, "sites": [["K", "8c", 0.2002, 0.2345, 0.1835], ["K", "8c", 0.2426, 0.0156, 0.5609], ["Fe", "8c", 0.2174, 0.236, 0.435], ["Fe", "8c", 0.2624, 0.5089, 0.8105], ["O", "8c", 0.058, 0.5217, 0.2147], ["O", "8c", 0.0752, 0.7003, 0.0149], ["O", "8c", 0.1496, 0.5922, 0.398], ["O", "8c", 0.1801, 0.1661, 0.8423]], "relaxed_in": "PBE+D3", "starting_structure": "a measured one from the Crystallography Open Database", "before_relaxation": {"space_group": "Pbca", "cell": {"a": 5.577, "b": 11.227, "c": 15.89}, "sites": [["K", "8c", 0.184, 0.238, 0.18], ["K", "8c", 0.242, 0.008, 0.572], ["Fe", "8c", 0.215, 0.237, 0.435], ["Fe", "8c", 0.243, 0.506, 0.817], ["O", "8c", 0.068, 0.519, 0.216], ["O", "8c", 0.091, 0.711, 0.017], ["O", "8c", 0.157, 0.584, 0.404], ["O", "8c", 0.218, 0.169, 0.839]]}}, "measured": ["Measured at an unlisted temperature: a = 5.577 Å, b = 11.227 Å and c = 15.890 Å (Tomkowicz and Szytuła, Journal of Physics and Chemistry of Solids 38, 1117, 1977; COD 1530885). The relaxed volume is 0.8% smaller. In the measured cell, the relaxed fractional coordinates put every atom within 0.22 Å of its measured place. One K atom's 2 nearest K in the measured crystal lie at a mean of 3.31 Å, and in the relaxed one the same atoms lie at a mean of 3.42 Å. One K atom's nearest Fe in the measured crystal lies at 3.19 Å, and in the relaxed one those two lie 3.28 Å apart. Either the calculation or the measurement may be at fault, since published coordinates are often much less sure than the cell."], "notes_on_the_results": {"notes": ["Relaxed KFeO₂: space group Pbca, 64 atoms in the primitive cell, 15.42 Å³ per atom, 3.42 g/cm³", "Neighbours: K1 has 8 O at 2.76 to 3.34 Å and 1 Fe at 3.28 Å [1 more O at 3.58 Å]. K2 has 7 O (5 at 2.64 to 2.97 and 2 at 3.33 to 3.41 Å), 1 Fe at 3.18 Å and 4 K at 3.34 to 3.47 Å [1 more O at 3.57 Å]. Fe1 and Fe2 have 4 O at 1.85 to 1.86 Å [FeO₄ tetrahedron, angles 107 to 114°]. O1 has 2 Fe at 1.85 and 1.86 Å (131° apart) and 4 K (2 at 2.69 to 2.77 and 2 at 3.21 to 3.34 Å). O2 and O3 have 2 Fe at 1.85 to 1.86 Å (131 to 139° apart) and 3 K at 2.64 to 2.98 Å. O4 has 2 Fe at 1.85 Å (139° apart) and 4 K at 2.76 to 3.33 Å. The shortest Fe–Fe distance is 3.38 Å.", "DFT ends in this structure both from the starting structure and from a learned potential's guess.", "Formation energy: −1.573 eV per atom, from bcc K (space group Im-3m), ferromagnetic bcc Fe (space group Im-3m) and O₂ molecules.", "Magnetism: antiferromagnetic, with no net moment. Spins are opposed in all of the Fe2–Fe2 pairs at 3.38 Å and in all of the Fe1–Fe2 pairs at 3.39 Å. The spins form alternating (120) layers, 2.0 Å apart. The moments within atomic spheres, whose radii are about 0.4 of each atom's shortest bond and so grow with it, are Fe1 ±3.17, Fe2 ±3.18 μB.", "This is the lowest state found from 85 collinear starts. On the structure relaxed from parallel spins, rougher runs with fewer k-points give the states these energies in meV per Fe, by the share of pairs that are opposed: this order (all of Fe2–Fe2 at 3.41 Å, all of Fe1–Fe2 at 3.42 Å, all at 3.49 Å, all of Fe1–Fe1 at 3.52 Å and none of Fe2–Fe2 at 5.64 Å), −599; all of Fe2–Fe2 at 3.41 Å, half of Fe1–Fe2 at 3.42 Å, all at 3.49 Å, all of Fe1–Fe1 at 3.52 Å and 1/4 of Fe2–Fe2 at 5.64 Å, −535; all of Fe2–Fe2 at 3.41 Å, 3/4 of Fe1–Fe2 at 3.42 Å, 3/4 at 3.49 Å, all of Fe1–Fe1 at 3.52 Å and none of Fe2–Fe2 at 5.64 Å, −534; parallel, 0. With each relaxed and with the full k-points, this state lies 663 meV per Fe below parallel spins. The list leaves out further states, from −533 up.", "Band gap (PBE+D3): 1.69 eV, direct, at the zone-boundary point k = (0.5, 0, 0). Here k is in the reciprocal axes of the conventional cell."]}, "run_times": {"this_calculation": ["The learned potential PET-OMat, first guess at the structure, which DFT may not use (64 atoms): 15 s on 4 vCPUs (AMD EPYC).", "PBE+D3 single point, 3 runs (64 atoms): from 22 s (16 k-points, light settings) to 56 s (8 k-points, spin-polarised) on 4 vCPUs (AMD EPYC), summing to 2.2 min.", "PBE+D3 single point, 88 runs (spin-polarised): from 16 s (64 atoms, 16 k-points, light settings) to 1.9 min (64 atoms, 48 k-points) on 16 vCPUs, summing to 61 min.", "PBE+D3 relaxation, 3 runs (64 atoms, spin-polarised): from 54 s (8 k-points, 5 steps) to 2.0 min (16 k-points, 6 steps) on 16 vCPUs, summing to 4.5 min.", "PBE+D3 single point with band energies, 3 runs (64 atoms, 48 k-points, spin-polarised): from 1.9 min (bands at 10 k-points) to 6.3 min (bands at 38 k-points) on 16 vCPUs, summing to 11 min.", "s-dftd3, D3 dispersion energies at several volumes (64 atoms): 1 s on 4 vCPUs (AMD EPYC).", "Together these used 21 vCPU-hours."]}}